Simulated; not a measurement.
{"formula": "Cu2Au2Zn7", "space_group": "C2/m", "property": "Bader charges", "method": {"name": "r²SCAN, with Bader's analysis of the density", "program": "our DFT code", "known_error": "In our tests on over 100 crystals, our DFT code's and VASP's mean charges of an element differed by 0.01 e in the median, and by about 0.3 e at most, in perchlorates, where our DFT code's match a calculation with all the electrons."}, "notes": ["Sites are numbered by element in the order of the structure's list, and are given only where an element's atoms differ by 0.05 e or more.", "A Bader charge is not an oxidation state: in a salt it's usually smaller, and in an alloy it also counts how the atoms share the space.", "Our own script averages the atoms' charges, and gives any maximum of the density on a bond between two like atoms of a non-metal or metalloid to those atoms.", "Electrons between the atoms, as in an electride, count as an atom's unless the density has a maximum there.", "The values leave out spin–orbit coupling."], "values": {"mean_charges_e": {"Cu": -0.19, "Au": -0.77, "Zn": 0.28}, "charges_of_unlike_sites_e": {"Zn1": 0.03, "Zn2": 0.37, "Zn3": 0.29}, "mean_basin_volumes_Å3": {"Cu": 12.7, "Au": 20.2, "Zn": 13.3}}, "structure": {"cell": {"a": 6.564, "b": 7.445, "c": 6.651, "beta": 101.97}, "sites": [["Cu", "4i", 0.3822, 0, 0.6344], ["Au", "4g", 0, 0.3068, 0], ["Zn", "2c", 0, 0, 0.5], ["Zn", "4i", 0.1472, 0, 0.8963], ["Zn", "8j", 0.2099, 0.309, 0.6818]], "relaxed_in": "r²SCAN", "starting_structure": "a calculated one from the Alexandria database"}, "ground_state": {"method": "r²SCAN", "program": "our DFT code", "energy_above_hull_meV_per_atom": 13, "magnetic_order": "none"}, "run_times": {"this_property": ["Our DFT code, r²SCAN single point with Bader charges (11 atoms, 600 k-points): 26 s on 16 vCPUs (AMD EPYC)."]}}